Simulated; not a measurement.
{"formula": "NbCr2Pt8", "space_group": "Immm", "property": "electric field gradients and quadrupole couplings", "method": {"name": "r²SCAN", "program": "dft", "known_error": "These runs use the DFT code's usual PAW data, as the ground state did."}, "notes": ["The gradients are for atoms at rest. Vzz is the tensor's principal value of largest size. A coupling is the size of eQVzz/h, for the isotope's tabulated quadrupole moment Q (Stone, IAEA, INDC(NDS)-0833, 2021). A site's number counts its element's sites in the structure's order.", "Spin–orbit coupling is left out, which can move the gradients at and beside Pt. In our tests it moved some heavy elements' by next to nothing, and Bi's in Bi₂Se₃ by over half.", "The gradients are those of the magnetic state, whose order, uneven filling of the orbitals or slight distortion can give a site a gradient or an asymmetry that the structure's symmetry forbids. Where it makes a site's atoms differ, the largest is given. An NQR line leaves out the hyperfine field of that order, which would split it.", "The remaining notes are on the crystal's structure and ground state.", "r²SCAN puts the magnetic metals Cr, Fe and Co too low in energy beside many of their compounds, so one that has been made can seem unstable, most of all where that element is among its competing phases.", "r²SCAN can give a metal moments that are too large, or that the real one lacks, and can choose the wrong order."], "caution": "Some of these results are doubtful; see the notes after them.", "structure": {"cell": {"a": 3.86, "b": 7.703, "c": 11.723}, "sites": [["Nb", "2a", 0, 0, 0], ["Cr", "4i", 0, 0, 0.3376], ["Pt", "4h", 0, 0.2332, 0.5], ["Pt", "4j", 0.5, 0, 0.1633], ["Pt", "8l", 0, 0.2576, 0.1651]], "relaxed_in": "r²SCAN", "starting_structure": "a calculated one from the Alexandria database"}, "values": {"sites": {"Nb": {"Vzz_1e21_V_per_m2": 1.66, "asymmetry": 0.01, "isotope": "93Nb", "quadrupole_coupling_size_MHz": 12.9, "highest_NQR_line_MHz": 2.15}, "Cr": {"Vzz_1e21_V_per_m2": -0.94, "asymmetry": 0.84, "isotope": "53Cr", "quadrupole_coupling_size_MHz": 3.4, "highest_NQR_line_MHz": 1.89}, "Pt1": {"Vzz_1e21_V_per_m2": -11.9, "asymmetry": 0.8, "Vzz_axis": "along c"}, "Pt2": {"Vzz_1e21_V_per_m2": -15.4, "asymmetry": 0.17, "Vzz_axis": "along b"}, "Pt3": {"Vzz_1e21_V_per_m2": 7.05, "asymmetry": 0.56, "Vzz_axis": "at 49° to its shortest bond (to Cr)"}}}, "ground_state": {"method": "r²SCAN", "program": "dft", "energy_above_hull_meV_per_atom": 84, "magnetic_order": "antiferromagnetic"}, "notes_on_the_results": {"notes": ["At Pt3, a coarser mesh of k-points changes the gradient by 5%.", "By Löwdin's projections in the DFT code, Pt1's d orbitals hold 8.91 electrons, and dxy + dx²−y² − (dxz + dyz)/2 − dz² is +0.04, with z along the axis of Vzz; Pt2's d orbitals hold 8.98 electrons, and dxy + dx²−y² − (dxz + dyz)/2 − dz² is −0.03, with z along the axis of Vzz; Pt3's d orbitals hold 8.95 electrons, and dxy + dx²−y² − (dxz + dyz)/2 − dz² is −0.09, with z along the axis of Vzz. These counts move charge from anions to cations, so they compare only between sites with like neighbours, and to about 0.03 electron. A positive imbalance makes Vzz more positive, but uneven p orbitals, which aren't counted, often outweigh it.", "The gradient at Pt1, Pt2 and Pt3 is what is left of large parts that cancel.", "At Nb and Cr, a coarser mesh of k-points may change the gradient by up to a quarter, or by 0.04 × 10²¹ V/m² where it is small.", "We haven't compared a gradient at Pt1, Pt2 and Pt3 with measurement, so the known error doesn't cover it.", "Where the asymmetry is near 1, Vzz's sign and axis say little."]}, "run_times": {"this_property": ["r²SCAN single point with electric field gradients (22 atoms, 528 k-points, spin-polarised): 2.6 min on 16 vCPUs (Intel Xeon).", "r²SCAN single point with electric field gradients on a coarser k-mesh as a check (22 atoms, 270 k-points, spin-polarised): 5.2 min on 16 vCPUs (Intel Xeon).", "r²SCAN single point (22 atoms, 270 k-points, spin-polarised): 80 s on 16 vCPUs (Intel Xeon).", "Together these used 2.4 vCPU-hours."]}}